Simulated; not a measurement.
{"reaction": "AlMe2(NEtMe) → AlMe(NEtMe) + Me", "what": "Loss of Me from (ethylmethylamido)dimethylaluminium as a radical, in the gas", "ligands": {"Me": "methyl", "NEtMe": "ethylmethylamido"}, "about": "Each species is calculated as one uncharged molecule in vacuum, in its lowest form found, whatever its form in a real solid, liquid or vapour. Molecules are chosen to fill series, and some have never been made.", "series": ["Loss of Me from MMe2(NEtMe) as a radical, in the gas", "Loss of X from Al(NEtMe)X2 as a radical, in the gas", "Loss of Me from AlMe2Z as a radical, in the gas"], "method": {"program": "The DFT code, in Gaussian basis sets, with all electrons and scalar relativity (X2C).", "structures": "Shapes, conformers and spins were searched with the learned potential OrbMol-v2. The lowest few of each spin were then relaxed in PBE0-D3(BJ), which also gave the harmonic vibrations. That used x2c-TZVPPall on C and H, and the energies' basis on other atoms.", "energies": "Single points on those structures, each with a search for lower electronic states, in x2c-TZVPPall (quadruple zeta from K on) with added diffuse functions, and with no counterpoise correction. Open shells are unrestricted, and so is a singlet where that lowers it. Each species has the spin that is lowest in ωB97M-V, which is the main method. ωB97M(2) is a double hybrid.", "CCSD(T)": "On restricted Hartree–Fock orbitals, in x2c-TZVPPall, plus MP2's change on going to x2c-QZVPPall with added diffuse functions. Hf to Hg instead have cc-pwCVTZ-PP and cc-pwCVQZ-PP, with core potentials. The valence is correlated, with any shells just under it, and the rest is frozen. It isn't extrapolated to a complete basis.", "thermal_terms": "An ideal gas at 1 bar, of rigid rotors with PBE0-D3(BJ)'s unscaled harmonic vibrations. The entropy of modes under about 100 cm⁻¹ is damped by Grimme's formula. Only one conformer counts, so entropies and free energies of floppy molecules are rough. All the methods share these terms, and the spin–orbit shift.", "charges_and_bond_orders": "Intrinsic charges and spin populations come from the DFT code's own form of intrinsic atomic orbitals, and bond orders are Wiberg–Mayer indices in similar orbitals.", "spin_orbit_coupling": "Only degenerate radicals' first-order lowering is counted, from their PBE0 orbitals, or for a free atom from the DFT code's built-in PBE atom."}, "check_against_measurements": "This reaction counts as unchecked, as the check had too few cases like it. On 36 measured main-group bond enthalpies (nearly all to H, halogens or alkyls, and none of them to Ga or In), ωB97M-V is off by a mean of 10 kJ/mol (3.1%), and passes the marks that were set beforehand.", "check_of_the_search": "Of 139 random reactions that were searched again, with 2.5 times the effort and other random starts, 0 of 263 species and 2 of 32 saddles came out over 4 kJ/mol lower. The largest fall in a barrier was 41 kJ/mol (13%). The reaction enthalpies moved by a mean of 0.1 kJ/mol (0.04%). That leaves out 1 whose repeat hadn't ended.", "products_less_reactants": {"enthalpy_at_298_K_kJ_per_mol": {"ωB97M-V": 362.5, "PBE0-D3(BJ)": 335.2, "r²SCAN-D4": 321.9, "ωB97M(2)": 354.4, "CCSD(T)": 347.2}, "agreement": "The 5 values agree on its sign. They span 41 kJ/mol, or 11% of ωB97M-V's.", "its_parts_kJ_per_mol": {"ωB97M-V electronic energy": 375.1, "spin–orbit shift": 0.0, "PBE0-D3(BJ) zero-point energy": -16.3, "heating to 298 K": 3.7}, "PBE0-D3(BJ)_entropy_at_298_K_J_per_mol_K": 152, "ωB97M-V_Gibbs_energy_at_1_bar_kJ_per_mol": {"298 K": 317, "500 K": 285, "700 K": 252}, "D3(BJ)_dispersion's_part_of_PBE0's_value_kJ_per_mol": 5.5}, "the_broken_bond_in_PBE0-D3(BJ)": {"ligand": "Me", "distances_Å": {"Al–C": 1.956}, "bond_order": 0.83, "relaxed_force_constant_N_per_m": 228, "ligand's_intrinsic_charge_e": -0.38, "ligand's_Bader_charge_e": -0.76, "electronic_energy_to_part_the_unrelaxed_fragments_kJ_per_mol": 388, "their_relaxation_afterwards_kJ_per_mol": {"the rest": 0, "the ligand": -40}}, "ceilings_on_the_rate": {"method": "A rough ceiling, as no path was searched: the equilibrium constant, times the rate at which the two products would rejoin if every collision of hard spheres 5 Å across did so, and at most kT/h. A barrier to rejoining, a change of spin or the need to line up makes the real rate lower, perhaps by powers of ten. It's the forward rate alone, in the high-pressure limit, so a small molecule at a reactor's pressure can be far slower, and a surface far faster. The rates aren't checked against measurements, and an error of 10 kJ/mol changes one 8-fold at 300 °C. The methods share their entropies, whose error can be tenfold too, and isn't in the spread.", "200 °C": {"log10_of_the_rate_per_s": {"ωB97M-V": -21.9, "PBE0-D3(BJ)": -18.9, "r²SCAN-D4": -17.4, "ωB97M(2)": -21.0, "CCSD(T)": -20.2}, "spread_across_methods_in_powers_of_ten": 4.5, "in_ωB97M-V": {"set_by": "the products' parting", "ΔH_kJ_per_mol": 362, "log10_of_the_prefactor_of_exp(−ΔH/RT)_per_s": 18.1}}, "300 °C": {"log10_of_the_rate_per_s": {"ωB97M-V": -14.9, "PBE0-D3(BJ)": -12.4, "r²SCAN-D4": -11.2, "ωB97M(2)": -14.2, "CCSD(T)": -13.5}, "spread_across_methods_in_powers_of_ten": 3.7, "in_ωB97M-V": {"set_by": "the products' parting", "ΔH_kJ_per_mol": 362, "log10_of_the_prefactor_of_exp(−ΔH/RT)_per_s": 18.1}}, "400 °C": {"log10_of_the_rate_per_s": {"ωB97M-V": -10.0, "PBE0-D3(BJ)": -7.9, "r²SCAN-D4": -6.8, "ωB97M(2)": -9.4, "CCSD(T)": -8.8}, "spread_across_methods_in_powers_of_ten": 3.1, "in_ωB97M-V": {"set_by": "the products' parting", "ΔH_kJ_per_mol": 361, "log10_of_the_prefactor_of_exp(−ΔH/RT)_per_s": 18.0}}}, "species": [{"species": "AlMe2(NEtMe)", "name": "(ethylmethylamido)dimethylaluminium", "formula": "C5H14AlN", "spin": "singlet", "starts_relaxed": {"by the learned potential": 32, "by DFT, until clearly higher": 2}, "in_PBE0-D3(BJ)": {"bonds_to_the_centre": [{"ligand": "Me", "count": 2, "distances_Å": {"Al–C": 1.956}, "bond_order": 0.83, "relaxed_force_constant_N_per_m": 228, "ligand's_intrinsic_charge_e": -0.38}, {"ligand": "NEtMe", "count": 1, "distances_Å": {"Al–N": 1.781}, "bond_order": 0.93, "relaxed_force_constant_N_per_m": 370, "ligand's_intrinsic_charge_e": -0.37}], "angles_degrees": {"C–Al–C": [125], "C–Al–N": [117]}, "centre's_charge_e": {"intrinsic": 1.14, "Bader": 2.33}, "dipole_moment_D": 0.22, "highest_filled_level_eV": -6.13, "orbital_gap_eV": 5.76, "zero_point_energy_kJ_per_mol": 477.3, "entropy_at_298_K_J_per_mol_K": 441, "strongest_harmonic_infrared_bands_[cm⁻¹,km/mol]": [[711, 108], [751, 131], [1224, 140], [2982, 104], [3123, 99]], "atoms_Å": "Al 0.000 0.000 0.000; C -0.239 1.826 -0.660; H -1.284 2.029 -0.914; H 0.071 2.573 0.075; H 0.343 2.002 -1.569; C 0.817 -0.480 1.712; H 1.032 0.398 2.325; H 0.170 -1.141 2.297; H 1.760 -1.015 1.567; C -1.753 -3.413 -0.362; C -0.433 -2.726 -0.682; N -0.557 -1.330 -1.045; C -1.167 -1.123 -2.337; H -2.253 -2.911 0.469; H -1.587 -4.456 -0.082; H -2.431 -3.405 -1.217; H 0.223 -2.803 0.190; H 0.069 -3.274 -1.494; H -2.211 -1.459 -2.376; H -0.623 -1.660 -3.127; H -1.160 -0.062 -2.595"}}, {"species": "AlMe(NEtMe)", "name": "(ethylmethylamido)(methyl)aluminium", "formula": "C4H11AlN", "spin": "doublet", "⟨S²⟩_in_ωB97M-V": 0.752, "starts_relaxed": {"by the learned potential": 32, "by DFT, until clearly higher": 3}, "in_PBE0-D3(BJ)": {"bonds_to_the_centre": [{"ligand": "Me", "count": 1, "distances_Å": {"Al–C": 1.973}, "bond_order": 0.88, "relaxed_force_constant_N_per_m": 202, "ligand's_intrinsic_charge_e": -0.36}, {"ligand": "NEtMe", "count": 1, "distances_Å": {"Al–N": 1.787}, "bond_order": 0.97, "relaxed_force_constant_N_per_m": 357, "ligand's_intrinsic_charge_e": -0.36}], "angles_degrees": {"C–Al–N": [117]}, "centre's_charge_e": {"intrinsic": 0.72, "Bader": 1.53}, "centre's_intrinsic_spin_population": 0.86, "dipole_moment_D": 0.67, "highest_filled_level_eV": -5.18, "orbital_gap_eV": 3.33, "zero_point_energy_kJ_per_mol": 382.7, "entropy_at_298_K_J_per_mol_K": 398, "strongest_harmonic_infrared_bands_[cm⁻¹,km/mol]": [[698, 50], [1039, 87], [1218, 73], [2983, 162], [3033, 37]], "atoms_Å": "Al 0.000 0.000 0.000; C 0.917 1.716 0.325; H 0.660 2.435 -0.459; H 0.648 2.156 1.287; H 2.002 1.574 0.306; C 2.671 -1.152 -2.535; C 1.368 -0.369 -2.469; N 0.412 -0.875 -1.503; C -0.177 -2.138 -1.881; H 3.170 -1.147 -1.563; H 3.347 -0.710 -3.270; H 2.504 -2.191 -2.823; H 0.904 -0.354 -3.467; H 1.595 0.673 -2.223; H 0.557 -2.951 -1.933; H -0.665 -2.073 -2.863; H -0.936 -2.435 -1.153"}}, {"species": "Me", "name": "methyl radical", "formula": "CH3", "smiles": "[CH3]", "spin": "doublet", "⟨S²⟩_in_ωB97M-V": 0.753}], "run_times": ["search over shapes, conformers and spins, with the learned potential OrbMol-v2, 3 runs (4 to 21 atoms): 14 to 209 s each on 4 vCPUs (AMD EPYC, Intel Xeon).", "PBE0-D3(BJ) relaxations and vibrations, in the DFT code, 2 runs (17 to 21 atoms): 116 to 227 s each on 8 vCPUs (AMD EPYC).", "single points in four functionals, with PBE0's charges and bond orders, in the DFT code, 2 runs (17 to 21 atoms): 48 to 83 s each on 8 vCPUs (AMD EPYC).", "PBE0-D3(BJ) relaxations and vibrations, in the DFT code (4 atoms): 14 s on 4 vCPUs (Intel Xeon).", "single points in four functionals, with PBE0's charges and bond orders, in the DFT code (4 atoms): 15 s on 4 vCPUs (AMD EPYC).", "CCSD(T) in a triple-zeta basis, and MP2 in a quadruple-zeta one, in the DFT code, 2 runs (17 to 21 atoms): 293 to 456 s each on 16 vCPUs (AMD EPYC).", "CCSD(T) in a triple-zeta basis, and MP2 in a quadruple-zeta one, in the DFT code (4 atoms): 4 s on 4 vCPUs (AMD EPYC).", "PBE0-D3(BJ) single points of the two unrelaxed fragments, in the DFT code (17 atoms): 8 s on 4 vCPUs (AMD EPYC)."]}